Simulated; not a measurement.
{"formula": "C6H8MnN10O2", "space_group": "Aea2", "property": "electric field gradients and quadrupole couplings", "method": {"name": "r²SCAN+rVV10", "program": "dft", "known_error": "In our tests on 74 crystals, none a known magnet or with a U, 83 quadrupole couplings lay typically 10% from the measured ones, but small ones can be far off, and in four salts with nearly degenerate d orbitals Fe's Mössbauer splittings were mostly 1.6 to 3 times too large."}, "notes": ["The gradients are for atoms at rest. Vzz is the tensor's principal value of largest size. A coupling is the size of eQVzz/h, for the isotope's tabulated quadrupole moment Q (Stone, IAEA, INDC(NDS)-0833, 2021). A site's number counts its element's sites in the structure's order.", "The gradients are those of the magnetic state, whose order, uneven filling of the orbitals or slight distortion can give a site a gradient or an asymmetry that the structure's symmetry forbids. Where it makes a site's atoms differ, the largest is given. An NQR line leaves out the hyperfine field of that order, which would split it.", "Our tests had no ²H, and no ¹⁴N in a molecule. Where water or a CH₃, NH₃ or NH₄ group turns, a measured coupling is an average, and can be far smaller.", "The remaining notes are on the crystal's structure and ground state.", "Without a U, the gap in r²SCAN+rVV10 of a compound with moments on an open d shell can be several times too narrow.", "r²SCAN+rVV10 can choose the wrong magnetic order, or give one to a crystal that really has none."], "caution": "Some of these results are doubtful; see the notes after them.", "values": {"sites": {"Mn": {"Vzz_1e21_V_per_m2": 2.4, "asymmetry": 0.22, "Vzz_axis": "at 31° to its shortest bond (to O)", "isotope": "55Mn", "quadrupole_coupling_size_MHz": 19.2, "highest_NQR_line_MHz": 5.7}, "C1": {"Vzz_1e21_V_per_m2": 1.0, "asymmetry": 0.3}, "C2": {"Vzz_1e21_V_per_m2": 3.83, "asymmetry": 0.7}, "C3": {"Vzz_1e21_V_per_m2": -0.95, "asymmetry": 0.41}, "O": {"Vzz_1e21_V_per_m2": -14.0, "asymmetry": 0.49, "isotope": "17O", "quadrupole_coupling_size_MHz": 8.69, "highest_NQR_line_MHz": 2.5}, "N1": {"Vzz_1e21_V_per_m2": -7.04, "asymmetry": 0.47, "isotope": "14N", "quadrupole_coupling_size_MHz": 3.48, "highest_NQR_line_MHz": 3.02}, "N2": {"Vzz_1e21_V_per_m2": 6.33, "asymmetry": 0.99, "isotope": "14N", "quadrupole_coupling_size_MHz": 3.13, "highest_NQR_line_MHz": 3.12}, "N3": {"Vzz_1e21_V_per_m2": -7.28, "asymmetry": 0.77, "isotope": "14N", "quadrupole_coupling_size_MHz": 3.6, "highest_NQR_line_MHz": 3.39}, "N4": {"Vzz_1e21_V_per_m2": -7.99, "asymmetry": 0.65, "isotope": "14N", "quadrupole_coupling_size_MHz": 3.95, "highest_NQR_line_MHz": 3.6}, "N5": {"Vzz_1e21_V_per_m2": -8.25, "asymmetry": 0.69, "isotope": "14N", "quadrupole_coupling_size_MHz": 4.08, "highest_NQR_line_MHz": 3.76}, "H1": {"Vzz_1e21_V_per_m2": 2.72, "asymmetry": 0.02, "isotope": "2H", "quadrupole_coupling_size_MHz": 0.188, "highest_NQR_line_MHz": 0.142}, "H2": {"Vzz_1e21_V_per_m2": 2.82, "asymmetry": 0.06, "isotope": "2H", "quadrupole_coupling_size_MHz": 0.195, "highest_NQR_line_MHz": 0.149}, "H3": {"Vzz_1e21_V_per_m2": 2.82, "asymmetry": 0.03, "isotope": "2H", "quadrupole_coupling_size_MHz": 0.195, "highest_NQR_line_MHz": 0.148}, "H4": {"Vzz_1e21_V_per_m2": 2.96, "asymmetry": 0.22, "isotope": "2H", "quadrupole_coupling_size_MHz": 0.205, "highest_NQR_line_MHz": 0.165}}}, "structure": {"cell": {"a": 9.486, "b": 12.083, "c": 8.851}, "sites": [["Mn", "4a", 0, 0, 0.0031], ["C", "8b", 0.0085, 0.1379, 0.4937], ["C", "8b", 0.0331, 0.2488, 0.5613], ["C", "8b", 0.2062, 0.3525, 0.7053], ["O", "8b", 0.0447, 0.1713, 0.0331], ["N", "8b", 0.1482, 0.2561, 0.651], ["N", "8b", 0.1672, 0.4555, 0.6681], ["N", "8b", 0.1575, 0.4592, 0.3218], ["N", "8b", 0.1856, 0.3517, 0.3007], ["N", "8b", 0.2439, 0.0215, 0.7441], ["H", "8b", 0.0526, 0.1397, 0.3794], ["H", "8b", 0.0622, 0.0734, 0.5569], ["H", "8b", 0.1039, 0.3786, -0.014], ["H", "8b", 0.1994, 0.1844, 0.6798]], "relaxed_in": "r²SCAN+rVV10", "starting_structure": "a measured one from the Crystallography Open Database"}, "ground_state": {"method": "r²SCAN+rVV10", "program": "dft", "energy_above_hull_meV_per_atom": 203, "magnetic_order": "antiferromagnetic"}, "notes_on_the_results": {"notes": ["By Löwdin's projections, Mn's d orbitals hold 5.22 electrons, and dxy + dx²−y² − (dxz + dyz)/2 − dz² is +0.03, with z along the axis of Vzz. These counts move charge from anions to cations, so they compare only between sites with like neighbours, and to about 0.03 electron. A positive imbalance makes Vzz more positive, but uneven p orbitals, which aren't counted, often outweigh it.", "Where the asymmetry is near 1, Vzz's sign and axis say little.", "The remaining notes are on the crystal's structure and ground state.", "In rougher runs, whose k-points may differ, another magnetic order has nearly the lowest one's energy, and a gap in r²SCAN+rVV10 that is about 0.3 eV narrower."]}, "run_times": {"this_property": ["r²SCAN+rVV10 single point with electric field gradients (54 atoms, 96 k-points, spin-polarised): 1.8 min on 16 vCPUs (AMD EPYC).", "r²SCAN+rVV10 single point (54 atoms, 96 k-points, spin-polarised): 3.2 min on 16 vCPUs (AMD EPYC).", "Together these used 81 vCPU-minutes."]}}